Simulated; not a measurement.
{"formula": "Cu3Au2Ga", "space_group": "Cmmm", "property": "Mössbauer parameters", "of": {"nucleus": "197Au"}, "method": {"name": "r²SCAN", "program": "dft", "known_error": "Those of linear gold(I) were 11 to 38% too small, and those of square-planar gold(III) up to 1.9 mm/s off, most of all where the measured one is near zero."}, "notes": ["Spin–orbit coupling is left out, which can move the gradients at and beside Au. In our tests it moved some heavy elements' by next to nothing, and Bi's in Bi₂Se₃ by over half.", "Where the asymmetry is near 1, the signs and Vzz's axis say little."], "caution": "Some of these results are doubtful; see the notes after them.", "values": {"sites": {"Au1": {"isomer_shift_mm_per_s": null, "quadrupole_splitting_mm_per_s": -0.9, "Vzz_1e21_V_per_m2": -7.57, "asymmetry": 0.87, "Vzz_axis": "along a"}, "Au2": {"isomer_shift_mm_per_s": null, "quadrupole_splitting_mm_per_s": -0.14, "Vzz_1e21_V_per_m2": -1.33, "asymmetry": 0.16, "Vzz_axis": "along b"}, "Au3": {"isomer_shift_mm_per_s": null, "quadrupole_splitting_mm_per_s": 0.66, "Vzz_1e21_V_per_m2": 5.71, "asymmetry": 0.75, "Vzz_axis": "along c"}}}, "structure": {"cell": {"a": 4.08, "b": 12.332, "c": 6.723}, "sites": [["Cu", "4k", 0, 0, 0.2518], ["Cu", "8n", 0, 0.3251, 0.2676], ["Au", "2b", 0.5, 0, 0], ["Au", "2c", 0.5, 0, 0.5], ["Au", "4i", 0, 0.1659, 0], ["Ga", "4j", 0, 0.1591, 0.5]], "relaxed_in": "r²SCAN", "starting_structure": "a calculated one from the Alexandria database"}, "ground_state": {"method": "r²SCAN", "program": "dft", "energy_above_hull_meV_per_atom": 35, "magnetic_order": "none"}, "notes_on_the_results": {"notes": ["The parameters are for atoms at rest. Velocities are for the γ ray of 77.3 keV. The splitting has the sign of eQVzz, for the ground level's tabulated quadrupole moment Q of +547 mb (Stone, IAEA, INDC(NDS)-0833, 2021). A site's number counts its element's sites in the structure's order.", "At Au1 the isomer shift comes out as +0.98 mm/s.", "At Au2 the isomer shift comes out as +2.02 mm/s.", "At Au2, a coarser mesh of k-points changes the quadrupole splitting by 0.03 mm/s.", "At Au3 the isomer shift comes out as +1.29 mm/s.", "At Au3, a coarser mesh of k-points changes the quadrupole splitting by 0.03 mm/s.", "By Löwdin's projections in the DFT code, Au1's d orbitals hold 9.76 electrons, and dxy + dx²−y² − (dxz + dyz)/2 − dz² is +0.01, with z along the axis of Vzz; Au2's d orbitals hold 9.68 electrons, and dxy + dx²−y² − (dxz + dyz)/2 − dz² is +0.03, with z along the axis of Vzz; Au3's d orbitals hold 9.75 electrons, and dxy + dx²−y² − (dxz + dyz)/2 − dz² is +0.01, with z along the axis of Vzz. These counts move charge from anions to cations, so they compare only between sites with like neighbours, and to about 0.03 electron. A positive imbalance makes Vzz more positive, but uneven p orbitals, which aren't counted, often outweigh it.", "The isomer shift is against a source in Pt, from the density at the nucleus by a straight line that is fitted to the measured shifts of 12 sites. It misses those by nearly a fifth of their range, so the shift isn't given as a value.", "The remaining notes are on the crystal's structure and ground state.", "The crystal's relaxation began in space group C2/m with 12 atoms in the primitive cell, and ended within 0.03 Å of the higher symmetry of space group Cmmm."]}, "run_times": {"this_property": ["r²SCAN single point with electric field gradients (12 atoms, 1,120 k-points): 58 s on 4 vCPUs (Intel Xeon).", "r²SCAN single point with electric field gradients on a coarser k-mesh as a check (12 atoms, 480 k-points): 42 s on 4 vCPUs (Intel Xeon).", "r²SCAN single point (12 atoms, 480 k-points): 1.7 min on 4 vCPUs (Intel Xeon).", "Together these used 14 vCPU-minutes."]}}